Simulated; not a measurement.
{"defect": "interstitial C", "place": "1.8 Å into the amorphous SiO₂ from interface 1, the Si face, (0001), of 4H-SiC under nitrided SiO₂", "stack": "nitrided SiO₂ on the polar faces of 4H-SiC", "series": ["interstitial C in a stack of nitrided SiO₂ on the polar faces of 4H-SiC, by its depth at interface 1, the Si face, (0001), of 4H-SiC under nitrided SiO₂"], "model": "The clean cell has 283 atoms and is 11.1 × 11.1 Å in the plane. It repeats 15 Å of 4H-SiC and 12 Å of amorphous SiO₂, with no vacuum. In the plane the 4H-SiC has r²SCAN's lattice constant (a = 3.078 Å). The film is one small, fully bonded network of about 2.3 g/cm³, which stands in for the glass. It has five N atoms near interface 1, but its band edges and permittivity are taken as the pure oxide's. Interface 1 has six Si–O and five Si–N bonds to the film, with one C adatom on three Si. Interface 2 has three C–Si and three C–O bonds to the film, with eight threefold N atoms in place of C. The cell is one of 48 networks that were annealed by switching bonds under a model of springs, with three H atoms on chosen sorts of site. The learned potential PET-MAD relaxed the lowest, and r²SCAN chose among eight for a low energy, a clean gap, a small field in the channel and a usual density. The cell was aged until 47 anneals and pushes with PET-MAD proposed nothing that r²SCAN put 0.01 eV lower. r²SCAN then relaxed its atoms and its period. A real interface has many local structures, and this is only one.", "method": "Plane-wave PAW DFT in our DFT code, with waves that fade out about a cutoff of 510 eV and end at 561, the one k-point (¼, ¼, ¼) and 0.01 eV of Gaussian smearing. The meta-GGA r²SCAN and the screened hybrid HSE06 each relaxed all the atoms, at a fixed lattice. The learned potential PET-MAD, which knows no charge, relaxed 76 starts near this site and proposed 21 forms. Rough neutral single points, and then the relaxed states' orbitals, suggested which charges could be stable with the Fermi level between about -1.6 and 4.7 eV on HSE06's scale below. No charge past ±4 was tried, nor past ±2 in a cell that differs from the clean one only by an O atom or an added H. r²SCAN relaxed the likeliest forms, and some that were built by rule, with the charge +4, +3, +2, +1, 0, −1 or −2. In each charge that it held, it also relaxed any new form among the lowest two that another learned potential found from those forms and 32 or more distortions. That search had two rounds, whose starts and forms are counted together, repeats included. The second had more and other distortions, and handed up to twice as many forms to r²SCAN. In the end each charge's Gaussian was moved across the layers from the defect's centre, by its fitted dipole over that charge and by 4 Å at most. The dipole was fitted again there, and that correction is the one used unless it gave a lower energy. The forms were then ranked again. HSE06 relaxed the lowest of them and further starts, with the charge +2, +1, 0, −1 or −2. Each charge's lowest state was then solved again, in every functional, with a free spin and a search for lower electronic states. A charge counts only if it stays at the defect. Its periodic images are removed by this study's own solution of Komsa and Pasquarello's model, with a Gaussian charge and a fitted dipole between layers of calculated permittivity, lined up at the far atoms. As a check, HSE06 relaxed each state again in a cell of twice the area, without that search. A layer's band edges are calculated apart, in the same functional on a k-mesh, and lined up by the potential at its inner atoms. They are the bulk material's, and lack a thin layer's confinement, though a monolayer's are those of the lone sheet. A crystal's have r²SCAN's shift from spin–orbit coupling, which nothing else has, and a glass's lie in the tails of its bands. No energy has vibrations or temperature.", "known_errors": "Against 10 measured levels of dangling bonds at Si and SiC under SiO₂, HSE06 was 0.58 eV off on average (28% of the gap). That failed our check, as it did no better between like cases than predicting no change. On Si its +1/0 levels were on average 0.31 eV too low (28%), and its 0/−1 levels 0.13 eV too high (12%). On SiC those of a C adatom over a second-layer C, which may not be the measured centre, were 2.01 eV too high (62%). On the hollow site, which was tried afterwards, its +1/0 level was 0.43 eV too low (13%), and its 0/−1 level 0.92 eV too high (28%). Against 46 measured levels of main-group defects in bulk crystals, placed in the middle of such stacks' channels, HSE06 gave a value for 43, and was 0.13 eV off on average (7% of the gap). That missed our marks, but beat predicting no change between like cases. Against 24 measured levels of transition metals placed likewise, HSE06 was 0.18 eV off on average (13% of the gap). That passed our check. Against 9 measured levels in insulators, which are less surely assigned, HSE06 gave a value for 7, and was 0.54 eV off on average (8% of the insulator's calculated gap), mostly too low. That missed our marks, but beat predicting no change between like cases. Against 36 measured valence offsets at insulators, HSE06 was 0.73 eV off on average (36% of their size), mostly too low. That missed our marks, but beat predicting no change between like cases. HSE06's isotropic hyperfine couplings were a median of 22% from 9 measured ones. That missed our marks, but beat predicting no change between like cases. A 4×4 k-mesh moved r²SCAN's formation energies of seven defects by up to 0.03 eV (about 1%) in a stack on Si that is 12 Å wide, and a Si vacancy's by 0.18 eV (about 5%) in one of 11 Å. The search for forms had one round unless the method says two, and it can miss a lower one, above all in a glass. After one round, a harder search put some charge over 0.1 eV lower in r²SCAN in 18 of 70 random defects, by 0.55 eV on average (19% of those formation energies) and up to 1.3. After two, a third round did so in 8 of 50 others, by 0.47 eV on average (23% of those formation energies) and up to 1.0. A state with fewer than two unpaired electrons had our DFT code's light search for lower electronic states, and its standard one lowered none of 180 such states. In 139 defects, VASP's r²SCAN levels on the same structures differed by 0.02 eV on average (0.8% of the first layer's HSE06 gap).", "notes": ["In HSE06's charge +2 the defect's rebonding has left Si168 short of a bond, about 4 Å away and 1.1 Å into the 4H-SiC from interface 1, the Si face, (0001), of 4H-SiC under nitrided SiO₂. A carrier on such an atom counts as staying at the defect, but the place given doesn't follow it there.", "In HSE06's charge +2, +1 and 0 one of the stack's own H atoms has left its bond (C181–H182), which makes another defect. Its energy and levels include that reaction.", "A cell of twice the area moves HSE06's energy of charge −2 by -0.24 eV, so the values aren't converged to better than that.", "The defect may have further levels in its own layer's wider gap, since a charge whose orbital lies in the bands of 4H-SiC can't be kept on it here.", "At a level outside the gap of 4H-SiC, one of the two charges would in time give its carrier to those bands. It stays at the defect here, since this thin cell's gap is wider or its own atoms hold it."], "conventions": "Edges, levels and orbitals count from each functional's own valence edge of 4H-SiC, where that layer comes nearest to the defect. A formation energy has the Fermi level there, and exchanges atoms with graphite. A solid element has its r²SCAN structure, a dense k-mesh, and no spin unless it's Cr, Mn, Fe, Co or Ni. Atoms keep their numbers in the clean stack. The near atoms' places count from the defect's centre, with z across the layers. Each is at its periodic image nearest that, so a bond may cross the cell's edge. An IAO charge is an atom's charge in our DFT code's intrinsic atomic orbitals. A distortion includes any shift of whole layers against each other, which so small a cell can exaggerate.", "band_edges_eV": {"HSE06": {"4H-SiC": {"valence": 0.0, "conduction": 3.13}, "amorphous SiO₂": {"valence": -2.54, "conduction": 4.93}}, "HISS": {"4H-SiC": {"valence": 0.0, "conduction": 3.67}, "amorphous SiO₂": {"valence": -2.92, "conduction": 5.63}}, "TASK": {"4H-SiC": {"valence": 0.0, "conduction": 2.96}, "amorphous SiO₂": {"valence": -2.38, "conduction": 6.11}}, "r²SCAN": {"4H-SiC": {"valence": 0.0, "conduction": 2.6}, "amorphous SiO₂": {"valence": -2.11, "conduction": 4.26}}, "G₀W₀ from HSE06, in the bulk crystal, on HSE06's scale, with no like correction to the defect's levels": {"known_error": "G₀W₀'s edges aren't shown to be better than the hybrids'. It has no vertex terms or vibrations, its gap of Si is 1.41 eV, or 26% over the 1.12 measured at room temperature, and a start from r²SCAN made seven crystals' gaps 6 to 15% narrower.", "4H-SiC": {"valence": -0.68, "conduction": 3.01}}}, "lowest held charges as the Fermi level rises through the gap of 4H-SiC": {"HSE06": ["+2", "0"], "HISS": ["+2", "0"], "TASK": ["+2", "0"], "r²SCAN": ["+2", "0"]}, "charge_transition_levels": [{"charges": "+2/+1", "eV": {"HSE06": 0.49, "HISS": 0.72, "TASK": 0.29, "r²SCAN": 0.08}, "against 4H-SiC": {"in the gap": ["HSE06", "HISS", "TASK", "r²SCAN"]}, "in_HSE06": {"both_charges_can_be_the_lowest": false, "mass_weighted_distortion_angstrom_root_u": 7.6, "note": "The two charges differ in their bonds, so the distortion and any relaxation energy include that rebonding, which may have a barrier.", "from the edges of 4H-SiC, eV": {"over_valence": 0.49, "under_conduction": 2.64}, "from the edges of amorphous SiO₂, eV": {"over_valence": 3.04, "under_conduction": 4.43}, "at the fixed atoms of charge +1": {"vertical_level_eV": -0.41}, "eV in a cell of twice the area": 0.46}}, {"charges": "+2/0", "eV": {"HSE06": 0.49, "HISS": 0.72, "TASK": 0.2, "r²SCAN": 0.06}, "against 4H-SiC": {"in the gap": ["HSE06", "HISS", "TASK", "r²SCAN"]}, "in_HSE06": {"both_charges_can_be_the_lowest": true, "mass_weighted_distortion_angstrom_root_u": 16.1, "note": "The two charges differ in their bonds, so the distortion and any relaxation energy include that rebonding, which may have a barrier.", "from the edges of 4H-SiC, eV": {"over_valence": 0.49, "under_conduction": 2.65}, "from the edges of amorphous SiO₂, eV": {"over_valence": 3.03, "under_conduction": 4.44}, "eV in a cell of twice the area": 0.5}}, {"charges": "+1/0", "eV": {"HSE06": 0.48, "HISS": 0.72, "TASK": 0.11, "r²SCAN": 0.03}, "against 4H-SiC": {"in the gap": ["HSE06", "HISS", "TASK", "r²SCAN"]}, "in_HSE06": {"both_charges_can_be_the_lowest": false, "mass_weighted_distortion_angstrom_root_u": 13.8, "note": "The two charges differ in their bonds, so the distortion and any relaxation energy include that rebonding, which may have a barrier.", "from the edges of 4H-SiC, eV": {"over_valence": 0.48, "under_conduction": 2.65}, "from the edges of amorphous SiO₂, eV": {"over_valence": 3.02, "under_conduction": 4.45}, "at the fixed atoms of charge +1": {"vertical_level_eV": 2.41, "relaxation_energy_eV": 1.93}, "eV in a cell of twice the area": 0.54}}, {"charges": "0/−1", "eV": {"HSE06": 3.24, "HISS": 3.69, "TASK": 3.27, "r²SCAN": 2.89}, "against 4H-SiC": {"over the conduction edge": ["HSE06", "HISS", "TASK", "r²SCAN"]}, "in_HSE06": {"both_charges_can_be_the_lowest": true, "mass_weighted_distortion_angstrom_root_u": 19.4, "note": "The two charges differ in their bonds, so the distortion and any relaxation energy include that rebonding, which may have a barrier.", "from the edges of 4H-SiC, eV": {"over_valence": 3.24, "under_conduction": -0.11}, "from the edges of amorphous SiO₂, eV": {"over_valence": 5.79, "under_conduction": 1.68}, "at the fixed atoms of charge −1": {"vertical_level_eV": 1.19, "relaxation_energy_eV": 2.05}, "eV in a cell of twice the area": 3.05}}, {"charges": "−1/−2", "eV": {"HSE06": 3.38, "HISS": 3.9, "TASK": 3.2, "r²SCAN": 2.98}, "against 4H-SiC": {"over the conduction edge": ["HSE06", "HISS", "TASK", "r²SCAN"]}, "in_HSE06": {"both_charges_can_be_the_lowest": true, "mass_weighted_distortion_angstrom_root_u": 1.6, "from the edges of 4H-SiC, eV": {"over_valence": 3.38, "under_conduction": -0.24}, "from the edges of amorphous SiO₂, eV": {"over_valence": 5.92, "under_conduction": 1.55}, "at the fixed atoms of charge −2": {"vertical_level_eV": 2.66, "relaxation_energy_eV": 0.72}, "eV in a cell of twice the area": 3.28}}], "U = E(q+1) + E(q−1) − 2E(q), in eV, by q": {"+1": {"HSE06": -0.01, "HISS": -0.01, "TASK": -0.18, "r²SCAN": -0.05}, "0": {"HSE06": 2.76, "HISS": 2.98, "TASK": 3.16, "r²SCAN": 2.86}, "−1": {"HSE06": 0.13, "HISS": 0.21, "TASK": -0.08, "r²SCAN": 0.09}}, "charge_states": [{"charge": "+2", "formation_energy_eV": {"HSE06": -0.69, "HISS": -1.36, "r²SCAN": -0.1}, "in_HSE06": {"net_spin_moment_mu_B": 0, "atoms": [{"atom": "C284", "bonds_angstrom": {"H182": 1.065, "C181": 1.206}, "bond_angles_degrees": [177.9], "iao_charge": -0.12}, {"atom": "Si168", "bonds_angstrom": {"C154": 1.794, "C155": 1.795, "C152": 1.817}, "bond_angles_degrees": [116.6, 118.6, 118.9], "iao_charge": 1.21, "iao_charge_in_the_clean_stack": 0.98}, {"atom": "C181", "bonds_angstrom": {"C284": 1.206, "Si166": 1.803}, "bond_angles_degrees": [166.2], "iao_charge": -0.4, "iao_charge_in_the_clean_stack": -0.79}, {"atom": "Si178", "bonds_angstrom": {"C160": 1.804, "C153": 1.805, "C152": 1.828}, "bond_angles_degrees": [115.3, 117.6, 117.9], "iao_charge": 1.2, "iao_charge_in_the_clean_stack": 0.99}, {"atom": "H182", "bonds_angstrom": {"C284": 1.065}, "iao_charge": 0.25, "iao_charge_in_the_clean_stack": 0.19}], "new_bonds_angstrom": {"C181–C284": 1.21, "H182–C284": 1.07}, "broken_bonds_angstrom": {"Si168–C181": 3.53, "Si178–C181": 3.45, "C181–H182": 2.27}, "largest_move_of_a_host_atom_angstrom": {"within 5 Å": 1.6, "beyond": 0.21}, "localised_orbitals": [{"eV": 1.87, "spin": "both", "filling": 0.0, "share_on_the_near_atoms": 0.39, "largest_shares": {"Si178": 0.23, "Si168": 0.13, "C152": 0.07, "Si137": 0.04}}], "included_correction_for_periodic_images_eV": 0.33, "near_atoms_angstrom": {"Si211": [-0.78, 1.83, 0.6], "C284": [-1.02, -1.88, 0.29], "H182": [-0.97, -1.45, 1.27], "O282": [-2.08, 1.01, -0.04], "O234": [-0.28, 1.21, 2.03], "N189": [0.25, 2.39, -0.71], "C181": [-1.08, -2.4, -0.8], "O254": [2.52, -0.47, 1.3], "Si168": [1.05, -0.56, -2.93], "Si171": [0.16, 2.38, -2.47], "C152": [-0.68, -1.03, -3.21], "Si178": [-1.97, 0.21, -2.87], "O241": [3.13, 1.28, -0.85], "Si204": [3.61, 0.11, 0.21], "O264": [1.14, -2.44, 2.47], "C155": [1.46, 1.18, -3.15], "O278": [-1.4, 3.23, 1.14], "Si166": [-1.12, -2.77, -2.56], "C153": [-1.56, 1.95, -3.13], "C154": [2.34, -1.78, -3.19], "C160": [-3.66, -0.31, -3.21]}}, "change of HSE06's formation energy in a cell of twice the area, eV": 0.03, "higher_forms_without_the_electronic_search": {"r²SCAN": [{"eV_higher": 0.05, "net_spin_moment_mu_B": 0, "new_bonds_angstrom": {"C181–C284": 1.21, "H182–C284": 1.07}, "broken_bonds_angstrom": {"Si166–C181": 3.27, "Si178–C181": 3.4, "C181–H182": 2.28}}, {"eV_higher": 0.09, "net_spin_moment_mu_B": 0, "new_bonds_angstrom": {"Si168–C284": 1.95, "C181–O282": 1.47, "C181–C284": 1.35, "H182–C284": 1.09}, "broken_bonds_angstrom": {"Si166–C181": 3.45, "Si168–C181": 2.75, "C181–H182": 2.14}}, {"eV_higher": 0.18, "net_spin_moment_mu_B": 0, "new_bonds_angstrom": {"Si166–C284": 2.1, "C181–C284": 1.26, "H182–C284": 1.09}, "broken_bonds_angstrom": {"Si166–C181": 2.49, "Si178–C181": 3.25, "C181–H182": 2.23}}, {"eV_higher": 0.36, "net_spin_moment_mu_B": 0, "new_bonds_angstrom": {"Si178–C284": 1.89, "C181–C284": 1.27}, "broken_bonds_angstrom": {"Si168–C181": 3.56, "Si178–C181": 2.98}}]}}, {"charge": "+1", "formation_energy_eV": {"HSE06": -0.19, "HISS": -0.64, "r²SCAN": -0.01}, "in_HSE06": {"net_spin_moment_mu_B": 1, "atoms": [{"atom": "C284", "bonds_angstrom": {"H182": 1.088, "C181": 1.322, "Si166": 1.917}, "bond_angles_degrees": [107.5, 124.5, 127.2], "iao_charge": -0.41}, {"atom": "C181", "bonds_angstrom": {"C284": 1.322, "Si168": 1.878}, "bond_angles_degrees": [123.1], "iao_charge": -0.3, "iao_charge_in_the_clean_stack": -0.79}, {"atom": "Si166", "bonds_angstrom": {"C152": 1.885, "C151": 1.899, "C159": 1.902, "C284": 1.917}, "bond_angles_degrees": [93.1, 106.5, 107.7, 108.5, 110.7, 128.7], "iao_charge": 1.05, "iao_charge_in_the_clean_stack": 1.0}, {"atom": "Si178", "bonds_angstrom": {"C152": 1.803, "C160": 1.808, "C153": 1.812}, "bond_angles_degrees": [115.8, 117.5, 118.1], "iao_charge": 1.19, "iao_charge_in_the_clean_stack": 0.99}, {"atom": "H182", "bonds_angstrom": {"C284": 1.088}, "iao_charge": 0.23, "iao_charge_in_the_clean_stack": 0.19}], "new_bonds_angstrom": {"Si166–C284": 1.92, "C181–C284": 1.32, "H182–C284": 1.09}, "broken_bonds_angstrom": {"Si166–C181": 2.64, "Si178–C181": 3.31, "C181–H182": 2.14}, "largest_move_of_a_host_atom_angstrom": {"within 5 Å": 1.5, "beyond": 0.14}, "hirshfeld_spins": {"C181": 0.65}, "hyperfine_couplings_MHz": [{"atom": "C181", "isotope": "C-13", "isotropic": 241.1, "principal_values": [168.7, 186.6, 368.1]}, {"atom": "Si166", "isotope": "Si-29", "isotropic": -173.1, "principal_values": [-195.7, -162.4, -161.2]}, {"atom": "H182", "isotope": "H-1", "isotropic": 116.1, "principal_values": [109.6, 112.0, 126.7]}, {"atom": "Si168", "isotope": "Si-29", "isotropic": -48.2, "principal_values": [-66.0, -40.3, -38.2]}], "localised_orbitals": [{"eV": -0.27, "spin": "up", "filling": 1.0, "share_on_the_near_atoms": 0.87, "largest_shares": {"C181": 0.47, "Si166": 0.08, "C284": 0.08}}, {"eV": 2.2, "spin": "down", "filling": 0.0, "share_on_the_near_atoms": 0.58, "largest_shares": {"Si178": 0.33, "C181": 0.08}}, {"eV": 2.28, "spin": "up", "filling": 0.0, "share_on_the_near_atoms": 0.53, "largest_shares": {"Si178": 0.38}}, {"eV": 2.78, "spin": "down", "filling": 0.0, "share_on_the_near_atoms": 0.75, "largest_shares": {"C181": 0.4, "Si166": 0.08, "Si178": 0.06}}], "included_correction_for_periodic_images_eV": 0.08, "near_atoms_angstrom": {"C181": [0.31, -1.16, -0.93], "Si211": [-0.77, 1.82, 0.61], "O282": [-2.08, 1.0, 0.01], "C284": [-0.62, -2.09, -0.79], "O234": [-0.26, 1.23, 2.05], "N189": [0.24, 2.4, -0.7], "H182": [-0.91, -2.54, 0.16], "Si168": [0.98, -0.61, -2.6], "O254": [2.56, -0.46, 1.33], "Si171": [0.18, 2.35, -2.46], "O241": [3.15, 1.28, -0.84], "Si178": [-1.96, 0.19, -2.92], "C152": [-0.7, -1.03, -3.34], "C155": [1.44, 1.13, -3.11], "O264": [1.14, -2.43, 2.43], "Si204": [3.62, 0.11, 0.21], "O278": [-1.4, 3.23, 1.15], "Si166": [-1.09, -2.7, -2.55], "C153": [-1.56, 1.94, -3.13], "C160": [-3.67, -0.32, -3.22], "C151": [0.19, -4.0, -3.07], "C159": [-2.79, -3.23, -3.2]}}, "change of HSE06's formation energy in a cell of twice the area, eV": -0.01, "higher_forms_without_the_electronic_search": {"r²SCAN": [{"eV_higher": 0.48, "net_spin_moment_mu_B": 1, "new_bonds_angstrom": {"C181–C284": 1.21, "H182–C284": 1.06}, "broken_bonds_angstrom": {"Si168–C181": 3.41, "Si178–C181": 3.47, "C181–H182": 2.27}}, {"eV_higher": 0.59, "net_spin_moment_mu_B": 1, "new_bonds_angstrom": {"C181–C284": 1.21, "H182–C284": 1.07}, "broken_bonds_angstrom": {"Si166–C181": 3.22, "Si178–C181": 3.43, "C181–H182": 2.28}}, {"eV_higher": 0.63, "net_spin_moment_mu_B": 1, "new_bonds_angstrom": {"Si178–C284": 1.87, "C181–C284": 1.32}, "broken_bonds_angstrom": {"Si168–C181": 3.36, "Si178–C181": 2.85}}, {"eV_higher": 0.75, "net_spin_moment_mu_B": 1, "new_bonds_angstrom": {"Si178–C284": 1.89, "C181–C284": 1.34}, "broken_bonds_angstrom": {"Si166–C181": 3.1, "Si178–C181": 2.83}}, {"eV_higher": 0.83, "net_spin_moment_mu_B": 1, "new_bonds_angstrom": {"Si178–C284": 1.88, "C181–C284": 1.35, "O282–C284": 1.48}, "broken_bonds_angstrom": {"Si166–C181": 3.28, "Si178–C181": 2.77}}, {"eV_higher": 1.04, "net_spin_moment_mu_B": 1, "new_bonds_angstrom": {"Si178–C284": 1.96, "C181–C284": 1.32, "H182–C284": 1.08}, "broken_bonds_angstrom": {"Si168–C181": 3.35, "Si178–C181": 2.75, "C181–H182": 2.08}}, {"eV_higher": 3.83, "net_spin_moment_mu_B": 1, "new_bonds_angstrom": {"Si175–C284": 2.01, "Si199–C284": 1.98, "O268–C284": 1.18}, "broken_bonds_angstrom": {"Si175–O268": 2.91, "Si199–O268": 2.8}}]}}, {"charge": "0", "formation_energy_eV": {"HSE06": 0.29, "HISS": 0.08, "r²SCAN": 0.01}, "in_HSE06": {"net_spin_moment_mu_B": 0, "atoms": [{"atom": "C284", "bonds_angstrom": {"C181": 1.214, "Si211": 1.795}, "bond_angles_degrees": [141.9], "iao_charge": -0.31}, {"atom": "Si166", "bonds_angstrom": {"H182": 1.478, "C159": 1.885, "C152": 1.892, "C151": 1.905}, "bond_angles_degrees": [107.2, 108.1, 109.3, 109.9, 110.7, 111.7], "iao_charge": 0.89, "iao_charge_in_the_clean_stack": 1.0}, {"atom": "C181", "bonds_angstrom": {"C284": 1.214, "Si168": 1.809}, "bond_angles_degrees": [138.8], "iao_charge": -0.34, "iao_charge_in_the_clean_stack": -0.79}, {"atom": "Si178", "bonds_angstrom": {"O282": 1.677, "C160": 1.874, "C153": 1.877, "C152": 1.915}, "bond_angles_degrees": [102.0, 103.0, 105.8, 108.5, 112.9, 124.6], "iao_charge": 1.27, "iao_charge_in_the_clean_stack": 0.99}, {"atom": "H182", "bonds_angstrom": {"Si166": 1.478}, "iao_charge": -0.09, "iao_charge_in_the_clean_stack": 0.19}, {"atom": "Si211", "bonds_angstrom": {"O278": 1.626, "O234": 1.648, "N189": 1.766, "C284": 1.795}, "bond_angles_degrees": [97.2, 97.2, 97.3, 101.2, 133.9, 137.2], "iao_charge": 1.59, "iao_charge_in_the_clean_stack": 1.72}, {"atom": "O282", "bonds_angstrom": {"Si210": 1.645, "Si178": 1.677}, "bond_angles_degrees": [124.6], "iao_charge": -0.89, "iao_charge_in_the_clean_stack": -0.9}], "new_bonds_angstrom": {"Si166–H182": 1.48, "Si178–O282": 1.68, "C181–C284": 1.21, "Si211–C284": 1.8}, "broken_bonds_angstrom": {"Si166–C181": 3.28, "Si178–C181": 3.32, "C181–H182": 2.86, "Si211–O282": 2.98}, "largest_move_of_a_host_atom_angstrom": {"within 5 Å": 1.92, "beyond": 0.59}, "included_correction_for_periodic_images_eV": 0.0, "near_atoms_angstrom": {"C284": [0.0, 0.0, 0.0], "C181": [0.62, -0.64, -0.83], "Si211": [-0.17, 1.66, 0.66], "O234": [0.21, 1.41, 2.25], "O282": [-2.44, 0.55, -0.93], "N189": [0.52, 2.52, -0.71], "Si168": [0.94, -0.61, -2.61], "O254": [2.62, -0.47, 1.37], "O278": [-1.44, 2.65, 0.91], "H182": [-1.29, -2.76, -1.06], "Si178": [-2.09, 0.26, -2.54], "C152": [-0.81, -1.02, -3.16], "Si171": [0.18, 2.38, -2.46], "O241": [3.18, 1.28, -0.83], "C155": [1.41, 1.14, -3.14], "Si204": [3.65, 0.1, 0.21], "O264": [1.18, -2.44, 2.51], "Si210": [-3.56, 1.62, -0.39], "Si166": [-1.21, -2.76, -2.54], "C153": [-1.57, 1.96, -3.14], "C160": [-3.74, -0.28, -3.24], "C151": [0.13, -4.02, -3.05], "C159": [-2.88, -3.24, -3.25]}}, "change of HSE06's formation energy in a cell of twice the area, eV": 0.05, "higher_forms_without_the_electronic_search": {"r²SCAN": [{"eV_higher": 0.51, "net_spin_moment_mu_B": 0, "new_bonds_angstrom": {"Si166–C284": 2.04, "Si178–O282": 1.69, "C181–Si211": 2.03, "C181–C284": 1.37, "H182–C284": 1.09}, "broken_bonds_angstrom": {"Si166–C181": 2.93, "Si178–C181": 2.94, "C181–H182": 2.14, "Si211–O282": 2.76}}, {"eV_higher": 1.22, "net_spin_moment_mu_B": 0, "new_bonds_angstrom": {"Si178–C284": 1.99, "C181–C284": 1.39, "Si211–C284": 2.06}, "broken_bonds_angstrom": {"Si168–C181": 2.67, "Si178–C181": 2.74}}, {"eV_higher": 1.33, "net_spin_moment_mu_B": 0, "new_bonds_angstrom": {"Si178–C284": 1.96, "C181–C284": 1.36, "Si211–C284": 1.88}, "broken_bonds_angstrom": {"Si166–C181": 3.48, "Si178–C181": 2.75, "N189–Si211": 3.25}}, {"eV_higher": 1.42, "net_spin_moment_mu_B": 0, "new_bonds_angstrom": {"Si178–C284": 1.97, "C181–C284": 1.36, "Si211–C284": 1.94}, "broken_bonds_angstrom": {"Si166–C181": 3.3, "Si178–C181": 2.81}}, {"eV_higher": 1.75, "net_spin_moment_mu_B": 0, "new_bonds_angstrom": {"Si166–C284": 1.92, "C181–C284": 1.34, "H182–C284": 1.09}, "broken_bonds_angstrom": {"Si166–C181": 2.7, "Si178–C181": 3.27, "C181–H182": 2.15}}, {"eV_higher": 1.89, "net_spin_moment_mu_B": 0, "new_bonds_angstrom": {"C181–C284": 1.37, "H182–C284": 1.09, "Si211–C284": 2.03}, "broken_bonds_angstrom": {"Si168–C181": 2.58, "C181–H182": 2.11}}, {"eV_higher": 2.31, "net_spin_moment_mu_B": 0, "new_bonds_angstrom": {"Si178–C284": 1.91, "C181–C284": 1.37, "H182–C284": 1.09}, "broken_bonds_angstrom": {"Si178–C181": 2.76, "C181–H182": 2.13}}, {"eV_higher": 2.83, "net_spin_moment_mu_B": 0, "new_bonds_angstrom": {"Si178–C284": 1.85, "C181–C284": 1.33, "O282–C284": 1.55}, "broken_bonds_angstrom": {"Si168–C181": 3.16, "Si178–C181": 2.73}}, {"eV_higher": 2.97, "net_spin_moment_mu_B": 0, "new_bonds_angstrom": {"Si178–C284": 1.88, "C181–C284": 1.34, "O282–C284": 1.49}, "broken_bonds_angstrom": {"Si166–C181": 3.19, "Si178–C181": 2.76}}, {"eV_higher": 4.23, "net_spin_moment_mu_B": 0, "new_bonds_angstrom": {"Si175–C284": 1.93, "Si199–C284": 1.88, "O268–C284": 1.22}, "broken_bonds_angstrom": {"Si175–O268": 2.83, "Si199–O268": 2.76}}]}}, {"charge": "−1", "formation_energy_eV": {"HSE06": 3.53, "HISS": 3.78, "r²SCAN": 2.9}, "in_HSE06": {"net_spin_moment_mu_B": 1, "atoms": [{"atom": "C284", "bonds_angstrom": {"C181": 1.352, "Si211": 1.867, "Si178": 1.955}, "bond_angles_degrees": [110.1, 116.9, 129.0], "iao_charge": -0.55}, {"atom": "Si166", "bonds_angstrom": {"C152": 1.88, "C159": 1.89, "C151": 1.892}, "bond_angles_degrees": [108.7, 111.1, 111.8], "iao_charge": 0.75, "iao_charge_in_the_clean_stack": 1.0}, {"atom": "C181", "bonds_angstrom": {"H182": 1.08, "C284": 1.352, "Si168": 1.894}, "bond_angles_degrees": [116.5, 117.7, 124.0], "iao_charge": -0.36, "iao_charge_in_the_clean_stack": -0.79}, {"atom": "Si178", "bonds_angstrom": {"C152": 1.871, "C153": 1.896, "C160": 1.947, "C284": 1.955}, "bond_angles_degrees": [95.8, 104.5, 104.6, 106.5, 112.3, 132.4], "iao_charge": 1.01, "iao_charge_in_the_clean_stack": 0.99}, {"atom": "N189", "bonds_angstrom": {"Si195": 1.636, "Si171": 1.645}, "bond_angles_degrees": [116.5], "iao_charge": -1.2, "iao_charge_in_the_clean_stack": -1.1}, {"atom": "Si211", "bonds_angstrom": {"O278": 1.632, "O282": 1.637, "O234": 1.654, "C284": 1.867}, "bond_angles_degrees": [97.3, 103.1, 103.4, 112.7, 117.6, 121.6], "iao_charge": 1.65, "iao_charge_in_the_clean_stack": 1.72}], "new_bonds_angstrom": {"Si178–C284": 1.96, "C181–C284": 1.35, "Si211–C284": 1.87}, "broken_bonds_angstrom": {"Si166–C181": 3.34, "Si178–C181": 2.73, "N189–Si211": 3.27}, "largest_move_of_a_host_atom_angstrom": {"within 5 Å": 1.87, "beyond": 0.76}, "hirshfeld_spins": {"Si166": 0.58}, "hyperfine_couplings_MHz": [{"atom": "Si166", "isotope": "Si-29", "isotropic": -595.2, "principal_values": [-739.5, -523.3, -522.9]}, {"atom": "Si136", "isotope": "Si-29", "isotropic": -35.5, "principal_values": [-41.1, -33.2, -32.2]}, {"atom": "C151", "isotope": "C-13", "isotropic": 27.3, "principal_values": [22.3, 22.6, 36.9]}, {"atom": "C159", "isotope": "C-13", "isotropic": 25.7, "principal_values": [20.5, 20.8, 35.8]}], "localised_orbitals": [{"eV": 0.87, "spin": "up", "filling": 1.0, "share_on_the_near_atoms": 0.75, "largest_shares": {"N189": 0.55}}, {"eV": 0.9, "spin": "down", "filling": 1.0, "share_on_the_near_atoms": 0.75, "largest_shares": {"N189": 0.56}}, {"eV": 1.57, "spin": "up", "filling": 1.0, "share_on_the_near_atoms": 0.64, "largest_shares": {"Si166": 0.49}}], "included_correction_for_periodic_images_eV": 0.13, "near_atoms_angstrom": {"C181": [0.35, -0.31, -0.86], "H182": [0.98, -0.25, 0.01], "C284": [-0.92, 0.13, -0.75], "Si211": [-1.34, 1.1, 0.8], "O234": [-0.63, 0.77, 2.25], "Si168": [1.0, -0.57, -2.62], "N189": [0.96, 2.5, -1.05], "O254": [2.54, -0.58, 1.31], "O278": [-1.05, 2.7, 0.79], "Si178": [-1.78, 0.19, -2.5], "O282": [-2.97, 1.02, 0.86], "C152": [-0.66, -1.07, -3.3], "O264": [1.0, -2.56, 2.26], "Si171": [0.36, 2.42, -2.58], "O241": [3.26, 1.19, -0.85], "Si204": [3.65, 0.02, 0.21], "C155": [1.51, 1.11, -3.27], "Si166": [-1.08, -2.77, -2.62], "C153": [-1.45, 1.95, -3.14], "Si195": [0.98, 3.98, -0.36], "C160": [-3.57, -0.29, -3.11], "C151": [0.24, -4.05, -3.09], "C159": [-2.79, -3.27, -3.24]}}, "change of HSE06's formation energy in a cell of twice the area, eV": -0.14, "higher_forms_without_the_electronic_search": {"HSE06": [{"eV_higher": 0.11, "net_spin_moment_mu_B": 1, "new_bonds_angstrom": {"Si178–C284": 1.96, "C181–C284": 1.35, "Si211–C284": 1.92}, "broken_bonds_angstrom": {"Si166–C181": 3.21, "Si178–C181": 2.78}}], "r²SCAN": [{"eV_higher": 0.12, "net_spin_moment_mu_B": 1, "new_bonds_angstrom": {"Si178–C284": 1.97, "C181–C284": 1.36, "Si211–C284": 1.92}, "broken_bonds_angstrom": {"Si166–C181": 3.22, "Si178–C181": 2.79}}, {"eV_higher": 0.26, "net_spin_moment_mu_B": 1, "new_bonds_angstrom": {"Si166–C284": 1.9, "C181–Si211": 2.07, "C181–C284": 1.5, "H182–C284": 1.09}, "broken_bonds_angstrom": {"Si166–C181": 2.87, "C181–H182": 2.24}}, {"eV_higher": 0.31, "net_spin_moment_mu_B": 1, "new_bonds_angstrom": {"Si178–C284": 1.95, "C181–C284": 1.37, "Si211–C284": 2.02}, "broken_bonds_angstrom": {"Si168–C181": 3.02, "Si178–C181": 2.68}}, {"eV_higher": 0.95, "net_spin_moment_mu_B": 1, "new_bonds_angstrom": {"C181–C284": 1.35, "H182–C284": 1.09, "Si211–C284": 1.99}, "broken_bonds_angstrom": {"Si168–C181": 2.89, "C181–H182": 2.11}}, {"eV_higher": 1.54, "net_spin_moment_mu_B": 1, "new_bonds_angstrom": {"Si178–C284": 1.87, "C181–C284": 1.32}, "broken_bonds_angstrom": {"Si168–C181": 3.27, "Si178–C181": 2.84}}, {"eV_higher": 1.76, "net_spin_moment_mu_B": 1, "new_bonds_angstrom": {"Si178–C284": 2.08, "C181–C284": 1.31, "H182–C284": 1.08}, "broken_bonds_angstrom": {"Si168–C181": 3.38, "Si178–C181": 2.9, "C181–H182": 2.13}}, {"eV_higher": 2.72, "net_spin_moment_mu_B": 1, "new_bonds_angstrom": {"Si178–C284": 1.93, "Si211–C284": 1.86, "O282–C284": 1.43}, "broken_bonds_angstrom": {"Si178–C181": 3.04, "Si211–O282": 2.54}}]}}, {"charge": "−2", "formation_energy_eV": {"HSE06": 6.91, "HISS": 7.68, "r²SCAN": 5.88}, "in_HSE06": {"net_spin_moment_mu_B": 0, "atoms": [{"atom": "C284", "bonds_angstrom": {"C181": 1.349, "Si211": 1.85, "Si178": 1.954}, "bond_angles_degrees": [109.5, 116.8, 130.4], "iao_charge": -0.56}, {"atom": "Si166", "bonds_angstrom": {"C151": 1.986, "C152": 1.993, "C159": 1.999}, "bond_angles_degrees": [100.0, 102.6, 103.9], "iao_charge": 0.26, "iao_charge_in_the_clean_stack": 1.0}, {"atom": "C181", "bonds_angstrom": {"H182": 1.079, "C284": 1.349, "Si168": 1.897}, "bond_angles_degrees": [116.2, 117.8, 124.4], "iao_charge": -0.34, "iao_charge_in_the_clean_stack": -0.79}, {"atom": "Si178", "bonds_angstrom": {"C152": 1.853, "C153": 1.908, "C284": 1.954, "C160": 1.955}, "bond_angles_degrees": [97.0, 103.2, 104.7, 105.9, 113.0, 132.7], "iao_charge": 1.01, "iao_charge_in_the_clean_stack": 0.99}, {"atom": "N189", "bonds_angstrom": {"Si195": 1.634, "Si171": 1.648}, "bond_angles_degrees": [116.3], "iao_charge": -1.2, "iao_charge_in_the_clean_stack": -1.1}, {"atom": "Si211", "bonds_angstrom": {"O278": 1.635, "O282": 1.64, "O234": 1.661, "C284": 1.85}, "bond_angles_degrees": [96.5, 102.8, 104.3, 111.7, 118.6, 121.7], "iao_charge": 1.65, "iao_charge_in_the_clean_stack": 1.72}], "new_bonds_angstrom": {"Si178–C284": 1.95, "C181–C284": 1.35, "Si211–C284": 1.85}, "broken_bonds_angstrom": {"Si166–C181": 3.26, "Si178–C181": 2.72, "N189–Si211": 3.25}, "largest_move_of_a_host_atom_angstrom": {"within 5 Å": 1.91, "beyond": 0.76}, "localised_orbitals": [{"eV": 1.21, "spin": "both", "filling": 1.0, "share_on_the_near_atoms": 0.64, "largest_shares": {"N189": 0.47, "N185": 0.1}}, {"eV": 1.38, "spin": "both", "filling": 1.0, "share_on_the_near_atoms": 0.75, "largest_shares": {"N189": 0.55}}, {"eV": 3.01, "spin": "both", "filling": 1.0, "share_on_the_near_atoms": 0.66, "largest_shares": {"Si166": 0.54}}], "included_correction_for_periodic_images_eV": 0.46, "near_atoms_angstrom": {"C181": [0.35, -0.27, -0.86], "H182": [0.99, -0.2, 0.01], "C284": [-0.92, 0.18, -0.74], "Si211": [-1.34, 1.12, 0.79], "O234": [-0.62, 0.78, 2.25], "Si168": [0.97, -0.58, -2.62], "N189": [0.95, 2.51, -1.05], "O254": [2.55, -0.57, 1.32], "O278": [-1.05, 2.73, 0.82], "Si178": [-1.77, 0.17, -2.5], "O282": [-2.97, 1.04, 0.88], "C152": [-0.66, -1.09, -3.29], "Si171": [0.36, 2.42, -2.58], "O264": [1.01, -2.54, 2.27], "O241": [3.27, 1.19, -0.85], "Si204": [3.65, 0.02, 0.2], "C155": [1.51, 1.11, -3.27], "Si166": [-1.08, -2.79, -2.34], "C153": [-1.45, 1.95, -3.14], "Si195": [0.98, 3.99, -0.37], "C160": [-3.57, -0.3, -3.11], "C151": [0.24, -4.05, -3.11], "C159": [-2.8, -3.27, -3.24]}}, "change of HSE06's formation energy in a cell of twice the area, eV": -0.24, "higher_forms_without_the_electronic_search": {"r²SCAN": [{"eV_higher": 0.04, "net_spin_moment_mu_B": 0, "new_bonds_angstrom": {"Si166–H182": 1.48, "C181–C284": 1.24, "Si211–C284": 1.88}, "broken_bonds_angstrom": {"Si166–C181": 3.32, "Si178–C181": 3.29, "C181–H182": 2.89}}, {"eV_higher": 0.12, "net_spin_moment_mu_B": 0, "new_bonds_angstrom": {"Si178–C284": 1.96, "C181–C284": 1.35, "Si211–C284": 1.9}, "broken_bonds_angstrom": {"Si166–C181": 3.17, "Si178–C181": 2.77}}, {"eV_higher": 0.53, "net_spin_moment_mu_B": 0, "new_bonds_angstrom": {"Si178–C284": 1.94, "C181–C284": 1.36, "Si211–C284": 2.01}, "broken_bonds_angstrom": {"Si168–C181": 3.05, "Si178–C181": 2.66}}, {"eV_higher": 1.11, "net_spin_moment_mu_B": 0, "new_bonds_angstrom": {"C181–C284": 1.36, "H182–C284": 1.09, "Si211–C284": 1.98}, "broken_bonds_angstrom": {"Si168–C181": 2.96, "C181–H182": 2.11}}, {"eV_higher": 2.74, "net_spin_moment_mu_B": 0, "new_bonds_angstrom": {"Si178–C284": 1.91, "Si210–C284": 1.94, "Si211–C284": 1.85, "O282–C284": 1.51}, "broken_bonds_angstrom": {"Si178–C181": 3.22, "Si211–O282": 2.62}}]}}], "to_add_to_HSE06's_formation_energies_eV": {"with C from 4H-SiC that is in equilibrium with the element Si": 0.55}, "charges_tried_and_not_held": {"r²SCAN": {"+4": "a hole lay in the stack's own filled states, wholly or in part", "+3": "a hole lay in the stack's own filled states, wholly or in part"}}, "agreement_of_the_functionals": {"formation_energies_of_one_sign": "5 of 5"}, "levels_in_a_second_code_eV": {"about": "Single points in VASP 6.6.1, at 600 eV in r²SCAN and 450 eV in HSE06, on the same structures, in the lowest of the spins tried and with no test of where the charge lies, with the same correction, and lined up with our DFT code's band edges by the middle of the clean cell's gap.", "r²SCAN": {"+2/+1": 0.05, "+2/0": 0.03, "+1/0": 0.01, "0/−1": 2.89, "−1/−2": 2.98}}, "run_times": ["r²SCAN relaxation in our DFT code, 58 runs (283 to 284 atoms): 42 to 669 s each on 16 vCPUs (AMD EPYC, AMD EPYC 9755, Intel Xeon, Intel Xeon 6975P-C, Intel Xeon Platinum 8259CL).", "search of the defect's forms with the learned potential PET-MAD, 2 runs (284 atoms): 687 to 800 s each on 16 vCPUs (AMD EPYC).", "r²SCAN single point with a search for lower states in our DFT code, 9 runs (283 to 284 atoms): 96 to 370 s each on 16 vCPUs (AMD EPYC, AMD EPYC 9755, Intel Xeon).", "r²SCAN rough single points on the proposed forms in our DFT code, 6 runs (284 atoms): 52 to 135 s each on 16 vCPUs (AMD EPYC, Intel Xeon).", "relaxations with a learned potential, and not DFT, 10 runs (284 atoms): 7 to 18 s each on one shared H100.", "HSE06 relaxation in our DFT code, 8 runs (283 to 284 atoms): 272 to 1,504 s each on 16 vCPUs (AMD EPYC, Intel Xeon).", "HSE06 single point with a search for lower states in our DFT code, 10 runs (283 to 284 atoms): 30 to 87 s each on one H100.", "HISS single point with a search for lower states in our DFT code, 5 runs (284 atoms): 47 to 51 s each on one H100.", "HISS single point with a search for lower states in our DFT code (283 atoms): 56 s on one H200.", "TASK single point with a search for lower states in our DFT code, 5 runs (284 atoms): 14 to 16 s each on one H100.", "TASK single point with a search for lower states in our DFT code (283 atoms): 86 s on 16 vCPUs (AMD EPYC).", "r²SCAN relaxation in our DFT code (283 atoms): 19 s on one H100.", "HSE06 relaxation in our DFT code (566 atoms): 36 s on one H200.", "HSE06 relaxation in our DFT code, 5 runs (567 atoms): 32 to 76 s each on one H100."]}